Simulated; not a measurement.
{"formula": "LaIrSi", "space_group": "P2_13", "property": "orbital make-up of the electronic states", "method": {"name": "r²SCAN, with Löwdin's projections of the states", "program": "our DFT code", "known_error": "In our tests on 61 crystals, our DFT code and VASP agreed within 0.05 eV on a centre and 1 point on a share nine times in ten, but another choice of orbitals often changes a share by 10 to 60% of itself, and typically moves a centre by 0.1 eV, or by 0.3 for an early metal's d and 0.7 for a metal's p."}, "notes": ["Our DFT code projects the states on free atoms' orbitals, made orthogonal by Löwdin's method, and our own script averages over energy, so counts and shares are approximate.", "A shell's centre is the mean energy of the middle 80% of its filled states, over all its element's atoms, and its marks are the means around their 10% and 90% points. Its count includes its share of the bonds, so a formally empty shell has one too.", "Energies are from the Fermi level, and states are counted down to −12 eV, or −17 for La 5d and Si 3p. A shell may have gaps between its marks, so its centre is a mean and needn't be a level. Weight in a distant band can pull a mark far out, and the centre too.", "Densities of states are of both spins, and are converged to about 5%, except beside narrow peaks and in dips. Those at the Fermi level are averaged over about 0.1 eV, so beside a steep edge they take in its tail.", "The rest of the states lies in shells that aren't named, such as most elements' outer s, or in no orbital, as between the atoms. Most metals' empty p shells aren't projected on, so their neighbours' counts and shares take in part of that weight.", "The d shell of La is wide enough to take in part of the neighbours' states, so its weight in the filled states and at the Fermi level can be too high.", "The f shell of La is empty in the free atom, so its count is mixed in from other states, and its weight in the filled states and at the Fermi level depends much on the projection.", "These states are calculated without spin–orbit coupling, which would split Ir 5d."], "caution": "The crystal's structure or ground state is in some doubt; see the notes after the results.", "values": {"filled_shells": {"La 5d": {"electrons_per_atom": 2.0, "centre_eV": -2.47, "lower_mark_eV": -6.5, "upper_mark_eV": -0.4}, "La 4f": {"electrons_per_atom": 0.2, "centre_eV": -1.79, "lower_mark_eV": -4.4, "upper_mark_eV": -0.3}, "Ir 5d": {"electrons_per_atom": 8.1, "centre_eV": -2.92, "lower_mark_eV": -4.7, "upper_mark_eV": -1.3}, "Si 3p": {"electrons_per_atom": 2.8, "centre_eV": -3.22, "lower_mark_eV": -5.0, "upper_mark_eV": -0.6}}, "states_at_the_fermi_level_per_eV_per_atom": 0.31, "mean_states_per_eV_per_atom_in_ranges_from_the_fermi_level": {"−1.5 to 0 eV": 0.62, "−0.3 to 0 eV": 0.38, "0 to 0.3 eV": 0.23, "0 to 1.5 eV": 0.62}, "shares_at_the_fermi_level_percent": {"La 5d": 37, "Ir 5d": 24, "Si 3p": 24, "La 4f": 5, "the rest": 10}, "states_at_the_fermi_level_per_eV_per_atom_of_its_element": {"La 5d": 0.34, "La 4f": 0.045, "Ir 5d": 0.22, "Si 3p": 0.22}}, "structure": {"cell": {"a": 6.412}, "sites": [["La", "4a", 0.1114, 0.1114, 0.1114], ["Ir", "4a", 0.8247, 0.8247, 0.8247], ["Si", "4a", 0.4069, 0.4069, 0.4069]], "relaxed_in": "r²SCAN", "starting_structure": "a measured one from the Crystallography Open Database"}, "ground_state": {"method": "r²SCAN", "program": "our DFT code", "energy_above_hull_meV_per_atom": 0, "magnetic_order": "none"}, "notes_on_the_results": {"notes": ["Within 1.5 eV of the Fermi level the density of states, per eV and atom and averaged over about 0.1 eV, is highest (1.11) at +1.05 eV. Within 1.5 eV of the Fermi level it is lowest (0.20) at +0.30 eV.", "The remaining notes are on the crystal's structure and ground state.", "Learned potentials relaxed some other structures of this formula and put them higher, and DFT didn't calculate them, so one may still be lower."]}, "run_times": {"this_property": ["Our DFT code, r²SCAN single point with density of states (12 atoms, 6×6×6 k-mesh, 10×10×10 k-mesh for the density of states): 34 s on 16 vCPUs (Intel Xeon)."]}}